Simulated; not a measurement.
{"formula": "RbK2AuO2", "space_group": "Pnnm", "property": "refractive index and optical absorption", "method": {"name": "r²SCAN by independent particles, moved to HSE06's gap, without excitons, local fields, phonons or spin–orbit coupling", "program": "dft", "known_error": "In our tests on 54 crystals with direct gaps over 1.2 eV, it missed the refractive index measured below the gap by 3% on average, while Abbe numbers were about a quarter too high, and absorption near the edge was often only half the measured."}, "notes": ["If p, d or f levels of Au form a band edge, spin–orbit coupling mixes them, which can brighten a weak or forbidden transition, though not one that parity forbids, and can shrink the spread between polarisations.", "The onsets share the error of HSE06's gap. In our tests on 150 semiconductors to which it gave 1 to 4 eV, HSE06 missed the measured gap by 0.3 eV on average, and was up to about 1 eV too narrow in ionic ones.", "Coordinates of k are in the reciprocal axes of the conventional cell.", "The remaining notes are on the crystal's structure and ground state.", "In our tests on compounds of Rh, Ir, Pd, Pt or Au with oxygen or a halogen, the gap in r²SCAN was typically 30 to 50% narrower than HSE06's, which may itself be too wide.", "With spin–orbit coupling a gap in r²SCAN is usually too narrow, so it needn't be nearer the real one than the gap without."], "caution": "Some of these results are doubtful; see the notes after them.", "structure": {"cell": {"a": 5.889, "b": 10.812, "c": 4.379}, "sites": [["Rb", "2a", 0, 0, 0], ["K", "4g", 0.4007, 0.2364, 0], ["Au", "2c", 0, 0.5, 0], ["O", "4g", 0.2462, 0.6286, 0]], "relaxed_in": "r²SCAN", "starting_structure": "a calculated one, made by putting other elements into a structure from the Materials Project or the Crystallography Open Database and relaxing it with the learned potential PET-OMat"}, "values": {"refractive_index_at_long_wavelengths": 1.82, "electronic_permittivity": 3.32, "refractive_index_at_589_nm": 1.89, "refractive_index_at_589_nm_by_polarisation": {"along a": 1.91, "along b": 1.93, "along c": 1.82}, "birefringence_at_long_wavelengths": 0.088, "birefringence_at_589_nm": 0.111, "abbe_number": 17, "onset_of_direct_absorption_at_1_per_μm_eV": 3.27, "onset_above_band_gap_eV": 0.08, "onset_of_direct_absorption_at_10_per_μm_eV": 4.58, "direct_absorption_at_589_nm_per_μm": 0, "efficiency_of_an_ideal_solar_cell_0.5_μm_thick_by_direct_absorption_percent": 2.4}, "ground_state": {"method": "r²SCAN", "program": "dft", "energy_above_hull_meV_per_atom": 3, "magnetic_order": "none"}, "notes_on_the_results": {"notes": ["Every transition is moved up by 0.88 eV, which makes the least direct gap 3.21 eV, as in HSE06. That is also its band gap, to within 0.02 eV.", "The transition across r²SCAN's least direct gap, at a point near k = (0, 0, 0.48), is forbidden or nearly so: its Kane energy 2|p|²/m is under 0.01 eV. The first transition at that point whose mean Kane energy is 1 eV or more lies 1.97 eV higher.", "Some polarisation reaches 1 per μm at 3.23 eV, and at 3.51 eV all of them do, a spread of 0.28 eV. By axis, it is first reached at 3.27 eV along a, 3.23 eV along b and 3.51 eV along c.", "Up to 10 eV, the mean ε₂, smoothed by 0.1 eV, has 5 peaks, of which the lowest in energy and the most prominent are 0.84 at 3.8 eV, 3.6 at 5.4 eV, 3.5 at 6.4 eV and 4.0 at 7.7 eV.", "Sunlight (AM1.5G) offers 1.1 mA/cm² above the band gap of 3.19 eV, of which a film 500 nm thick on a mirror, with no reflection at its front, absorbs 0.9. With only the radiative loss of a perfect absorber with that gap, a film's efficiency would be 2.4%.", "Spin–orbit coupling, which is left out, narrows the least direct gap by 0.13 eV, and may move the onsets by as much."]}, "run_times": {"this_property": ["HSE06 single point with band energies (12 atoms, 54 k-points, bands at 11 k-points): 14 s on 16 vCPUs (AMD EPYC).", "r²SCAN single point with independent-particle optics (12 atoms, 60 k-points, 30-point k-mesh for the optics, 110 bands, k·p interpolation between the k-points): 34 s on 4 vCPUs (AMD EPYC).", "r²SCAN single point with independent-particle optics (12 atoms, 60 k-points, 1 k-point for the optics, 21 empty bands): 11 s on 4 vCPUs (AMD EPYC).", "Together these used 6.7 vCPU-minutes."]}}